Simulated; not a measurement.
{"formula": "Cr2O3", "space_group": "R-3c", "property": "relaxed structure and ground state", "method": {"name": "SCAN", "program": "VASP 6.6.1", "in_general": "The crystal is relaxed with density functional theory in VASP, a plane-wave PAW code, using SCAN, a meta-GGA functional, with spin. DFT starts from a learned potential's guess (PET-MAD or PET-OMat) where that lies near the starting structure, and from the starting structure too where the guess goes far. A few collinear magnetic orders are tried wherever a moment survives, and the relaxation keeps the starting symmetry unless such an order lowers it. All this is at 0 K, for perfectly ordered crystals, without zero-point energy, spin–orbit coupling, a Hubbard U or long-range dispersion forces. VASP gives the energies, forces and stresses, and our own optimiser moves the atoms and the cell, with the stress corrected for the finite cutoff."}, "values": {"volume_Å3_per_atom": 9.6, "density_g_per_cm3": 5.26, "formation_energy_eV_per_atom": -2.533, "band_gap_eV": 3.02, "least_direct_gap_eV": 3.07, "magnetic_order": "antiferromagnetic", "net_spin_moment_μB_per_formula_unit": 0.0, "largest_atomic_spin_moment_μB": 2.33}, "structure": {"cell": {"a": 4.94, "c": 13.625}, "sites": [["Cr", "12c", 0, 0, 0.153], ["O", "18e", 0.3075, 0, 0.25]], "relaxed_in": "SCAN", "starting_structure": "a measured one from the Crystallography Open Database", "before_relaxation": {"space_group": "R-3c", "cell": {"a": 4.957, "c": 13.592}, "sites": [["Cr", "12c", 0, 0, 0.1525], ["O", "18e", 0.3057, 0, 0.25]]}}, "measured": ["Measured at an unlisted temperature: a = 4.957 Å and c = 13.592 Å (Sawada, Materials Research Bulletin, 1994; COD 9015000). The relaxed volume is 0.4% smaller. In the measured cell, the relaxed fractional coordinates put every atom within 0.01 Å of its measured place."], "notes_on_the_results": {"notes": ["Relaxed Cr₂O₃: space group R-3c, 10 atoms in the primitive cell, 9.60 Å³ per atom, 5.26 g/cm³", "Neighbours: Cr has 6 O (3 at 1.96 and 3 at 2.01 Å) [CrO₆ octahedron, angles 82 to 98°]. O has 4 Cr (2 at 1.96 and 2 at 2.01 Å). The shortest Cr–Cr distance is 2.64 Å.", "Formation energy: −2.533 eV per atom, from antiferromagnetic bcc Cr (space group Im-3m) and O₂ molecules.", "Magnetism: antiferromagnetic, with no net moment. Spins are opposed in all of the Cr–Cr pairs at 2.64 Å and in all at 2.88 Å. The spins form alternating (012) layers, 1.4 to 2.2 Å apart. The moments within atomic spheres, whose radii are about 0.4 of each atom's shortest bond and so grow with it, are Cr ±2.33 μB.", "This is the lowest state found from 12 collinear starts. On the structure relaxed from parallel spins, rougher runs with fewer k-points give the states these energies in meV per Cr, by the share of Cr–Cr pairs that are opposed: this order (all at 2.69 Å, all at 2.91 Å and none at 3.66 Å), −68; all at 2.69 Å, 2/3 at 2.91 Å and 1/3 at 3.66 Å, −49; none at 2.69 Å, all at 2.91 Å and all at 3.66 Å, −40; all at 2.69 Å, half at 2.91 Å and half at 3.66 Å, −39; parallel, 0. With each relaxed and with the full k-points, this state lies 80 meV per Cr below parallel spins. The list leaves out further states, from −33 up.", "Band gap (SCAN): 3.02 eV, indirect, from a point near k = (0.2, 0.2, 0) to a point near k = (0, 0.37, 0.72). The least direct gap is 3.07 eV, at a point near k = (0, 0.41, 0.82). Here k is in the reciprocal axes of the conventional cell."]}, "run_times": {"this_calculation": ["VASP, SCAN single point, 13 runs (light settings): from 2.9 min (10 atoms, 4×4×4 k-mesh) to 15 min (20 atoms, 32 k-points, spin-polarised) on 4 vCPUs (AMD EPYC), summing to 97 min.", "VASP, SCAN single point, 2 runs (10 atoms, 6×6×6 k-mesh, spin-polarised): 4.0 to 4.9 min each on 16 vCPUs (AMD EPYC).", "The learned potential PET-OMat, finite-difference Hessian to precondition DFT's relaxation, 3 runs: from 9 s (10 atoms) to 10 s (20 atoms) on 4 vCPUs (AMD EPYC), summing to 28 s.", "VASP, SCAN relaxation, 3 runs (spin-polarised): from 7.7 min (10 atoms, 4×4×4 k-mesh, 3 steps) to 22 min (20 atoms, 24 k-points, 4 steps) on 16 vCPUs (AMD EPYC), summing to 41 min.", "VASP, SCAN single point with band energies (10 atoms, 6×6×6 k-mesh, bands at 158 k-points, spin-polarised): 14 min on 16 vCPUs (AMD EPYC).", "Together these used 23 vCPU-hours."]}}